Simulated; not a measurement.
{"formula": "YF3", "space_group": "P-3c1", "property": "Seebeck coefficient against doping and temperature", "of": {"carriers": "holes"}, "method": {"name": "Boltzmann equation at a constant relaxation time, on r²SCAN's bands with spin–orbit coupling", "program": "The DFT code and BoltzTraP2 26.3.1"}, "notes": ["BoltzTraP2 interpolated the bands from 39 k-points that symmetry leaves distinct, and misses further points near the edges by about 2 meV.", "Each mass is that of one parabolic band with as many holes and the same conductivity or Seebeck coefficient.", "The values without an axis are for grains of all orientations side by side.", "While one sign of carrier conducts, the coefficient depends on how the relaxation time changes with energy, and not on its length. The second set of values has scattering in proportion to the density of states, which in doped crystals missed measurements by more, nearly always falling short, and sometimes had the wrong sign.", "Doping only moves the Fermi level in the static crystal's bands, which is crude at 10²¹ per cm³. Phonon drag and polarons are left out, and whether the crystal can be so doped or so heated isn't calculated.", "The remaining notes are on the crystal's structure and ground state.", "A real form can lie above another if it is made at high pressure or temperature. DFT can also misrank two forms, as r²SCAN puts rutile above anatase, and hcp Co above bcc.", "The gap of a halide in r²SCAN is typically 25 to 35% too narrow, by our tests."], "caution": "Some of these results are doubtful; see the notes after them.", "values": {"net_doping_per_cm3": [1e+18, 1e+19, 1e+20, 1e+21], "seebeck_coefficient_microvolt_per_K": {"300 K": [662, 465, 271, 109], "600 K": [766, 568, 371, 185], "900 K": [824, 626, 428, 235]}, "seebeck_coefficient_with_scattering_by_density_of_states_microvolt_per_K": {"300 K": [593, 396, 204, 48], "600 K": [692, 494, 297, 113], "900 K": [755, 556, 358, 166]}, "seebeck_coefficient_by_axis_microvolt_per_K": {"a": {"300 K": [650, 452, 257, 83], "600 K": [741, 543, 346, 160], "900 K": [812, 614, 416, 226]}, "c": {"300 K": [673, 475, 282, 127], "600 K": [781, 582, 386, 199], "900 K": [831, 633, 435, 240]}}, "conductivity_over_relaxation_time_1e18_per_ohm_m_s": {"300 K": [0.0068, 0.068, 0.66, 5.3], "600 K": [0.0045, 0.045, 0.44, 3.9], "900 K": [0.003, 0.03, 0.29, 2.7]}, "conductivity_over_relaxation_time_by_axis_1e18_per_ohm_m_s": {"a": {"300 K": [0.0045, 0.045, 0.44, 3.2], "600 K": [0.0026, 0.026, 0.25, 2.0], "900 K": [0.0015, 0.015, 0.15, 1.3]}, "c": {"300 K": [0.011, 0.11, 1.1, 9.6], "600 K": [0.0084, 0.084, 0.83, 7.6], "900 K": [0.0058, 0.058, 0.58, 5.4]}}, "fermi_level_below_the_valence_band_top_eV": {"300 K": [-0.14, -0.08, -0.01, 0.08], "600 K": [-0.34, -0.22, -0.1, 0.03], "900 K": [-0.58, -0.4, -0.22, -0.04]}, "conductivity_mass_in_electron_masses": {"300 K": [4.2, 4.2, 4.3, 5.3], "600 K": [6.2, 6.2, 6.3, 7.3], "900 K": [9.5, 9.5, 9.6, 10]}, "seebeck_mass_in_electron_masses": {"300 K": [3.7, 3.7, 3.7, 4.0], "600 K": [4.1, 4.1, 4.1, 4.2], "900 K": [4.3, 4.3, 4.3, 4.3]}, "highest_power_factor_over_relaxation_time_1e10_W_per_m_K2_s": {"300 K": 6.8, "600 K": 13, "900 K": 15}, "doping_at_that_power_factor_per_cm3": {"300 K": 5e+20, "600 K": 1e+21, "900 K": 1e+21}, "seebeck_coefficient_at_that_power_factor_microvolt_per_K": {"300 K": 148, "600 K": 185, "900 K": 235}, "gap_of_these_bands_eV": 8.44}, "structure": {"cell": {"a": 6.765, "c": 6.95}, "sites": [["Y", "6f", 0.3458, 0, 0.25], ["F", "2a", 0, 0, 0.25], ["F", "4d", "1/3", "2/3", 0.1822], ["F", "12g", 0.0675, 0.3742, 0.9211]], "relaxed_in": "r²SCAN", "starting_structure": "a calculated one from the Materials Project"}, "ground_state": {"method": "r²SCAN", "program": "dft", "energy_above_hull_meV_per_atom": 27, "magnetic_order": "none"}, "notes_on_the_results": {"notes": ["The bands have a gap of 8.44 eV, against a gap of 8.45 eV without spin–orbit coupling.", "Within 0.3 eV of their top, the valence bands have maxima at Γ (one valley), at a point near k = (0, 0.4, 0.18) (2 valleys, 0.20 eV lower), at Γ (one valley, shared by 2 bands, 0.20 eV lower), at K (2 valleys, 0.22 eV lower) and further off at other points. Here k is in the reciprocal axes of the conventional cell. Valleys with a barrier of under 15 meV between them count as one.", "The highest power factor is sought among the dopings of 10¹⁷ to 10²¹ per cm³ that give the coefficient the carriers' own sign, and leave the Fermi level within 0.5 eV of the gap. At 600 and 900 K it is still rising at one of those limits.", "The remaining notes are on the crystal's structure and ground state.", "The crystal lies 27 meV per atom above another structure of this formula, a measured one (COD 4124705) in space group Pnma."], "on_the_method": {"known_error": "In our only tests with gaps over 1 eV in r²SCAN, on three oxides and TiCoSb, whose gaps reach 2.2 eV, it fell short of all 14 measured coefficients, typically by a third."}}, "run_times": {"this_property": ["r²SCAN+SOC single point with band energies, 2 runs (24 atoms, 48 k-points): 16 s (bands at 24 k-points) and 27 s (bands at 39 k-points) on 16 vCPUs (AMD EPYC).", "BoltzTraP2, band interpolation and Boltzmann transport (24 atoms, 37 bands, 39 irreducible k-points): 9 s on 4 vCPUs (AMD EPYC).", "BoltzTraP2, band interpolation and search for valleys (24 atoms, 37 bands, 39 irreducible k-points): 3 s on 4 vCPUs (AMD EPYC).", "Together these used 12 vCPU-minutes."]}}